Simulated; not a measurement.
{"material": "amorphous Si₄₄B₃₁C₂₀H₅ at 1.994 g/cm³", "family": "covalent amorphous films", "design": {"base": "Si", "second": "B", "second_percent": 31, "third": "H", "third_percent": 5, "fourth": "C", "fourth_percent": 20, "packing": 82}, "nominal_atomic_percent": {"B": 31.0, "C": 20.0, "H": 5.0, "Si": 44.0}, "method": "One cell of this glass, which learned potentials quenched from the melt and DFT then relaxed. One cell's values scatter about the glass's. Springs hindered gas molecules from forming while it was hot, and where there is Si they also hinder any O from bonding to C or H. The density is an input. So fast a quench leaves far more dangling bonds than a real film has, and the composition may really crystallise or unmix. VASP then calculated the cells in r²SCAN+rVV10 at one k-point, without spin. A cell counts as relaxed if no force is over 0.15 eV/Å. A learned potential proposes how the ions follow a strain or a field, and directions in which it slides are pinned. That can leave one cell's modulus a fifth too high. The moduli are Voigt's averages, an upper bound. Neighbours are counted within 0.4 Å of the sum of their covalent radii but not across four-membered rings, and their means are over the atoms other than hydrogen. The mean bond length averages each kind of bond's median, and leaves out bonds to hydrogen. The formation energy is from the elements' crystals and molecules, whose runs had their own cutoff and k-meshes, with no correction. The electrons' responses are plain r²SCAN's. The spectrum is of independent electrons on a finer mesh, with the empty bands raised by HSE06's shift. The index is at 633 nm, from ε∞ in a finite field, with that spectrum's dispersion. A defect's absorption can pull a cell's index below √ε∞.", "check_against_measurements": {"summary": "Against measurements on deposited films, at their measured densities, this method's mean error, and its root-mean-square error in a change, were: Young's modulus 15% high and 31% (9 cases, and 4 with no value); index 31% high and 76% (10 cases, and 7 with no value); dielectric constant κ 4% low and 23% (13 cases, and 1 with no value). Over amorphous materials of all sorts, they were 1% high and 2% for 50 bond lengths, and 1% high and 13% for 53 coordination numbers. The index did no better than predicting no change. No formation energy or thermal conductivity was compared.", "properties": {"Young's modulus": {"bar": "missed, with an error in a change of 31%, against a bar of 22% and 143% for predicting no change", "least_change_taken_as_resolved": "37%"}, "dielectric constant κ": {"bar": "missed, with an error in a change of 23%, against a bar of 15% and 40% for predicting no change", "least_change_taken_as_resolved": "27%"}, "mean bond length": {"bar": "missed, with an error in a change of 2.7% among films, against a bar of 2% and 22% for predicting no change", "least_change_taken_as_resolved": "4%"}, "mean coordination number": {"bar": "missed, with an error in a change of 13% (15% among films), against a bar of 10% and 69% for predicting no change", "least_change_taken_as_resolved": "17%"}}, "failed": {"refractive index": "an error in a change of 76%, against a bar of 3.5% and 18% for predicting no change"}}, "atoms_in_the_cell": {"B": 32, "C": 21, "H": 6, "Si": 46}, "density_g_per_cm3": 1.994, "youngs_modulus_gpa": 114.798, "mean_coordination": 4.02, "mean_bond_length_angstrom": 1.994, "formation_energy_ev_per_atom": 0.356, "pressure_gpa": -4.507, "bulk_modulus_gpa": 66.519, "shear_modulus_gpa": 47.345, "hse06_gap_between_levels_at_gamma_ev": 0.615, "failures": ["It gave no response to a field. Its ε∞ was very uneven or far too large, as a level in the gap can make it, and is left out."], "structure_from_the_learned_potential": {"cubic_cell_side_angstrom": 11.645, "positions_angstrom": {"B": [[6.445, 0.21, 10.847], [4.885, 7.202, 6.062], [3.671, 2.292, 6.726], [4.807, 0.824, 10.509], [8.727, 5.447, 9.067], [7.813, 5.639, 2.995], [4.619, 10.683, 1.139], [3.632, 9.987, 11.449], [10.956, 4.766, 8.7], [0.021, 5.988, 5.411], [6.394, 10.042, 10.617], [5.49, 11.138, 9.463], [6.336, 10.766, 0.631], [11.144, 2.675, 5.426], [5.721, 3.134, 3.388], [4.488, 2.824, 8.421], [1.977, 3.354, 2.944], [1.235, 4.511, 1.851], [5.256, 0.618, 0.594], [3.77, 11.088, 10.024], [5.684, 7.591, 4.566], [6.426, 5.486, 9.964], [7.634, 3.132, 5.615], [5.255, 9.344, 0.183], [0.011, 8.599, 4.713], [6.137, 1.882, 4.603], [4.529, 2.377, 9.982], [2.066, 5.703, 2.47], [7.027, 5.105, 7.364], [9.991, 3.863, 4.974], [3.674, 0.085, 0.029], [4.748, 9.617, 10.129]], "C": [[8.763, 3.034, 4.441], [3.829, 3.624, 7.39], [0.998, 0.782, 4.543], [9.833, 5.477, 8.045], [8.394, 0.048, 3.345], [2.186, 3.646, 4.539], [5.185, 4.664, 3.757], [3.647, 6.217, 5.966], [10.21, 5.435, 5.068], [0.498, 2.783, 6.641], [7.173, 5.826, 8.63], [0.663, 7.314, 5.146], [7.306, 4.653, 6.042], [5.835, 11.355, 7.856], [5.356, 8.089, 7.35], [2.961, 6.415, 3.324], [6.861, 1.825, 6.06], [2.722, 2.126, 2.269], [8.238, 7.614, 6.383], [11.281, 1.492, 4.442], [6.995, 10.377, 5.54]], "H": [[10.521, 8.865, 4.987], [2.647, 9.333, 11.64], [0.919, 11.459, 5.057], [8.907, 10.903, 3.921], [2.876, 11.209, 9.238], [0.652, 9.448, 4.145]], "Si": [[1.97, 2.076, 5.658], [9.981, 10.975, 0.321], [10.987, 5.184, 1.674], [7.558, 6.9, 1.46], [0.551, 2.117, 10.747], [11.001, 6.973, 0.105], [5.462, 9.918, 6.605], [9.558, 1.444, 3.887], [7.73, 3.633, 2.918], [9.218, 3.62, 1.035], [4.305, 10.795, 3.119], [3.563, 4.938, 4.543], [4.807, 6.535, 2.926], [6.546, 11.561, 4.078], [5.396, 1.423, 7.209], [7.499, 0.099, 6.837], [4.017, 3.68, 11.428], [9.646, 10.537, 9.673], [7.901, 8.926, 9.793], [2.954, 5.228, 7.358], [9.421, 0.824, 8.267], [4.655, 5.879, 10.778], [4.133, 9.098, 4.724], [8.089, 10.657, 1.739], [2.235, 0.486, 3.083], [8.322, 0.893, 10.329], [6.55, 5.649, 4.556], [2.784, 6.486, 9.312], [9.112, 6.037, 6.421], [7.525, 8.576, 4.977], [11.348, 2.646, 8.36], [9.666, 6.025, 3.399], [4.638, 2.36, 1.767], [1.63, 4.076, 11.55], [10.09, 1.672, 0.064], [2.082, 1.067, 0.759], [7.175, 7.657, 7.877], [1.15, 4.457, 6.063], [2.484, 7.365, 4.895], [8.778, 7.062, 11.046], [0.646, 5.717, 10.123], [5.382, 7.395, 0.805], [4.29, 8.158, 8.866], [8.094, 4.71, 10.824], [8.678, 8.544, 2.748], [10.762, 8.972, 1.508]]}}, "structure_relaxed_by_dft": {"cubic_cell_side_angstrom": 11.645, "positions_angstrom": {"B": [[6.477, 0.177, 10.829], [4.853, 7.222, 6.023], [3.698, 2.358, 6.823], [4.862, 0.803, 10.483], [8.616, 5.662, 9.201], [7.811, 5.601, 3.022], [4.647, 10.69, 1.13], [3.642, 10.009, 11.445], [10.961, 4.798, 8.746], [0.007, 5.957, 5.406], [6.411, 10.024, 10.605], [5.513, 11.114, 9.443], [6.361, 10.749, 0.613], [11.168, 2.617, 5.475], [5.703, 3.157, 3.36], [4.517, 3.001, 8.439], [2.03, 3.391, 2.938], [1.246, 4.503, 1.818], [5.298, 0.621, 0.573], [3.792, 11.094, 10.013], [5.683, 7.596, 4.525], [6.291, 5.464, 9.948], [7.623, 3.076, 5.589], [5.263, 9.336, 0.178], [11.528, 8.61, 4.915], [6.182, 1.899, 4.499], [4.643, 2.321, 9.892], [2.076, 5.712, 2.425], [6.947, 5.036, 7.402], [10.013, 3.769, 5.023], [3.7, 0.105, 0.017], [4.754, 9.609, 10.125]], "C": [[8.785, 2.942, 4.48], [3.848, 3.744, 7.409], [1.125, 0.795, 4.542], [9.727, 5.452, 8.205], [8.492, 11.594, 3.33], [2.215, 3.654, 4.546], [5.172, 4.69, 3.758], [3.606, 6.264, 5.93], [10.197, 5.371, 5.111], [0.576, 2.771, 6.66], [7.054, 5.813, 8.646], [0.613, 7.307, 5.097], [7.334, 4.589, 6.088], [5.849, 11.363, 7.853], [5.323, 8.109, 7.322], [2.953, 6.441, 3.296], [6.8, 1.775, 6.054], [2.795, 2.188, 2.222], [8.174, 7.515, 6.359], [11.373, 1.471, 4.468], [7.028, 10.354, 5.518]], "H": [[10.338, 8.711, 5.049], [2.651, 9.366, 11.642], [1.067, 11.458, 5.033], [8.955, 10.786, 3.93], [2.896, 11.223, 9.228], [0.483, 9.634, 4.688]], "Si": [[2.052, 2.095, 5.663], [9.951, 11.048, 0.245], [11.008, 5.221, 1.703], [7.511, 6.674, 1.295], [0.561, 2.114, 10.726], [11.026, 7.005, 0.112], [5.459, 9.938, 6.562], [9.639, 1.354, 3.937], [7.746, 3.577, 2.971], [9.232, 3.607, 1.106], [4.378, 10.799, 3.118], [3.536, 4.966, 4.519], [4.809, 6.534, 2.918], [6.625, 11.566, 4.045], [5.411, 1.437, 7.268], [7.516, 0.073, 6.809], [3.988, 3.673, 11.332], [9.657, 10.558, 9.612], [7.902, 8.949, 9.732], [2.914, 5.31, 7.329], [9.423, 0.847, 8.227], [4.539, 5.914, 10.762], [4.12, 9.118, 4.706], [8.11, 10.569, 1.734], [2.306, 0.527, 3.048], [8.33, 0.885, 10.309], [6.528, 5.658, 4.571], [2.735, 6.546, 9.28], [9.004, 5.903, 6.435], [7.503, 8.539, 4.957], [11.417, 2.69, 8.356], [9.654, 5.975, 3.447], [4.693, 2.36, 1.733], [1.594, 4.085, 11.495], [10.088, 1.724, 0.023], [2.097, 1.064, 0.755], [7.11, 7.64, 7.84], [1.158, 4.459, 6.036], [2.44, 7.403, 4.857], [8.907, 7.086, 10.836], [0.654, 5.784, 10.119], [5.349, 7.378, 0.793], [4.268, 8.193, 8.838], [7.932, 4.859, 11.123], [8.622, 8.391, 2.641], [10.709, 9.039, 1.487]]}}, "run_times": ["melt and quenches on learned NEPs in LAMMPS, and an anneal on PET-MAD-S 1.6, 6 runs (102 to 106 atoms): 5,297 to 5,809 s each on 4 vCPUs (AMD EPYC).", "r²SCAN+rVV10 relaxation in VASP, 6 runs (102 to 106 atoms): 1,166 to 1,955 s each on 16 vCPUs (AMD EPYC, Intel Xeon).", "r²SCAN response to a field in VASP, 4 runs (105 to 106 atoms): 1,342 to 2,038 s each on 16 vCPUs (AMD EPYC, Intel Xeon).", "r²SCAN+rVV10 force constants in VASP, with no result: 565 s on 16 vCPUs (AMD EPYC).", "r²SCAN+rVV10 elastic constants in VASP, 6 runs (102 to 106 atoms): 1,312 to 3,798 s each on 16 vCPUs (AMD EPYC).", "HSE06 levels in VASP, 4 runs (105 to 106 atoms): 80 to 119 s each on 16 vCPUs (AMD EPYC).", "r²SCAN optical spectrum in VASP, 4 runs (105 to 106 atoms): 636 to 993 s each on 16 vCPUs (AMD EPYC).", "r²SCAN+rVV10 force constants in VASP, 3 runs (105 to 106 atoms): 749 to 950 s each on 16 vCPUs (AMD EPYC)."]}